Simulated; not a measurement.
{"formula": "Ba2InSn6", "space_group": "P-3m1", "property": "Bader charges", "method": {"name": "r²SCAN, with Bader's analysis of the density", "program": "our DFT code", "known_error": "In our tests on over 100 crystals, our DFT code's and VASP's mean charges of an element differed by 0.01 e in the median, and by about 0.3 e at most, in perchlorates, where our DFT code's match a calculation with all the electrons."}, "notes": ["A Bader charge is not an oxidation state: in a salt it's usually smaller, and in an alloy it also counts how the atoms share the space.", "Our own script averages the atoms' charges, and gives any maximum of the density on a bond between two like atoms of a non-metal or metalloid to those atoms.", "Electrons between the atoms, as in an electride, count as an atom's unless the density has a maximum there.", "The values leave out spin–orbit coupling.", "The remaining notes are on the crystal's structure and ground state.", "r²SCAN puts grey tin, the reference for Sn, about 0.1 eV per atom too far below white tin, the metal (against the real difference in Mehl et al., arXiv:2010.07168). So a metal's formation energy can be about 0.1 eV too high for each Sn atom, as our fit to measured intermetallics also finds, with a wide scatter. That changes its energy above the hull only where elemental Sn is a competing phase."], "values": {"mean_charges_e": {"Ba": 1.23, "In": 0.04, "Sn": -0.42}, "mean_basin_volumes_Å3": {"Ba": 29.0, "In": 28.4, "Sn": 32.3}}, "structure": {"cell": {"a": 7.116, "c": 6.388}, "sites": [["Ba", "2d", "1/3", "2/3", 0.1516], ["In", "1a", 0, 0, 0], ["Sn", "6i", 0.1845, 0.8155, 0.6582]], "relaxed_in": "r²SCAN", "starting_structure": "a calculated one from the Alexandria database"}, "ground_state": {"method": "r²SCAN", "program": "our DFT code", "energy_above_hull_meV_per_atom": 46, "magnetic_order": "none"}, "run_times": {"this_property": ["Our DFT code, r²SCAN single point with Bader charges (9 atoms, 384 k-points): 26 s on 4 vCPUs (AMD EPYC)."]}}